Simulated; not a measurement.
{"formula": "La3Mg4Rh4", "space_group": "Immm", "property": "Bader charges", "method": {"name": "r²SCAN, with Bader's analysis of the density", "program": "our DFT code", "known_error": "In our tests on over 100 crystals, our DFT code's and VASP's mean charges of an element differed by 0.01 e in the median, and by about 0.3 e at most, in perchlorates, where our DFT code's match a calculation with all the electrons."}, "notes": ["Sites are numbered by element in the order of the structure's list, and are given only where an element's atoms differ by 0.05 e or more.", "A Bader charge is not an oxidation state: in a salt it's usually smaller, and in an alloy it also counts how the atoms share the space.", "Our own script averages the atoms' charges, and gives any maximum of the density on a bond between two like atoms of a non-metal or metalloid to those atoms.", "Electrons between the atoms, as in an electride, count as an atom's unless the density has a maximum there."], "structure": {"cell": {"a": 4.04, "b": 8.011, "c": 14.675}, "sites": [["La", "2a", 0, 0, 0], ["La", "4j", 0.5, 0, 0.3852], ["Mg", "8l", 0, 0.3128, 0.324], ["Rh", "4h", 0, 0.199, 0.5], ["Rh", "4i", 0, 0, 0.2386]], "relaxed_in": "r²SCAN", "starting_structure": "a calculated one from the Alexandria database"}, "values": {"mean_charges_e": {"La": 1.32, "Mg": 1.42, "Rh": -2.41}, "charges_of_unlike_sites_e": {"La1": 1.44, "La2": 1.27, "Rh1": -1.95, "Rh2": -2.87}, "mean_basin_volumes_Å3": {"La": 22.7, "Mg": 7.3, "Rh": 35.0}}, "ground_state": {"method": "r²SCAN", "program": "our DFT code", "energy_above_hull_meV_per_atom": 43, "magnetic_order": "none"}, "run_times": {"this_property": ["Our DFT code, r²SCAN single point with Bader charges (11 atoms, 384 k-points): 50 s on 4 vCPUs (AMD EPYC)."]}}